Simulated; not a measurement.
{"formula": "La4AsN2", "space_group": "Cmcm", "property": "orbital make-up of the electronic states", "method": {"name": "r²SCAN, with Löwdin's projections of the states", "program": "our DFT code", "known_error": "In our tests on 61 crystals, our DFT code and VASP agreed within 0.05 eV on a centre and 1 point on a share nine times in ten, but another choice of orbitals often changes a share by 10 to 60% of itself, and typically moves a centre by 0.1 eV, or by 0.3 for an early metal's d and 0.7 for a metal's p."}, "notes": ["Our DFT code projects the states on free atoms' orbitals, made orthogonal by Löwdin's method, and our own script averages over energy, so counts and shares are approximate."], "caution": "The crystal's structure or ground state is in some doubt; see the notes after the results.", "values": {"filled_shells": null, "shares_at_the_fermi_level_percent": null}, "structure": {"cell": {"a": 4.002, "b": 12.695, "c": 12.694}, "sites": [["La", "4a", 0, 0, 0], ["La", "4c", 0, 0.4242, 0.25], ["La", "8f", 0, 0.2707, 0.6093], ["As", "4c", 0, 0.099, 0.25], ["N", "8f", 0, 0.3574, 0.0588]], "relaxed_in": "r²SCAN", "starting_structure": "a calculated one from the Alexandria database"}, "ground_state": {"method": "r²SCAN", "program": "our DFT code", "energy_above_hull_meV_per_atom": 61, "magnetic_order": "ferromagnetic", "kind_of_order_is_decided_in_this_method": false}, "notes_on_the_results": {"notes": ["A run for this analysis departs from the ground state's: a moment differs by 0.44 μB. So one of the two isn't converged, or they are in different states. For that reason its figures, which follow, don't count as the crystal's values. Filled states per atom, of the shells that this analysis covers, with their centre, and in brackets their mean energies around the 10% and the 90% mark: La 5d, 1.8 electrons at −2.18 eV (−4.30 to −0.21); La 4f, 0.2 electrons at −2.16 eV (−3.48 to −0.19); As 4s, 1.5 electrons at −10.57 eV (−10.65 to −10.49); As 4p, 3.7 electrons at −2.68 eV (−3.66 to −1.85); N 2p, 3.9 electrons at −2.85 eV (−3.65 to −2.06). Energies are from the Fermi level, and states are counted down to −12 eV, or −17 for As 4s. A shell may have gaps between its marks, and a little weight in a distant band can pull either one far out. The d shell of La is wide enough to take in part of its neighbours' states, so its count can be too high. The f shell of La is empty in the free atom, so what is counted in it is mixed in from other states, and depends much on the projection.", "A run for this analysis departs from the ground state's: a moment differs by 0.44 μB. So one of the two isn't converged, or they are in different states. For that reason its figures, which follow, don't count as the crystal's values. States at the Fermi level, per eV and per atom of each element: La 5d 0.676, La 4f 0.074, As 4s 0.013, As 4p 0.059 and N 2p 0.065. So the states there are 79% La 5d, 9% La 4f, 2% As 4p, 4% N 2p and 7% in other orbitals. The d shell of La is wide enough to take in part of its neighbours' states, so its share can be too high. The f shell of La is empty in the free atom, so its share depends much on the projection. All the states, of both spins, per eV and atom: 0.491 at the Fermi level. Below it they average 0.639 over 0.3 eV and 0.288 over 1.5 eV, and above it 0.422 and 0.711. Within 1.5 eV of the Fermi level, and averaged over about 0.1 eV, that density is highest (1.02) at the upper end of that range. It is lowest (0.013) at −1.30 eV.", "The remaining notes are on the crystal's structure and ground state.", "The magnetic order is undecided, since no order with opposed spins was tried. DFT often gives a metal weak moments that the real one lacks, so this one's may not be real."]}, "run_times": {"this_property": ["Our DFT code, r²SCAN single point with density of states, 4 runs (14 atoms, 1,734-point k-mesh for the density of states, spin-polarised): from 2.5 min (243 k-points) to 5.6 min (980 k-points) on 16 vCPUs (AMD EPYC), summing to 17 min."]}}